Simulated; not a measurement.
{"title": "The residual resistivity of CuAl (space group C2/m) with Al on sites of Cu, 3.0 for each 100 of all its sites, which is 6% of its Cu sites", "composition, at.%": {"Al": 53.0, "Cu": 47.0}, "the perfect crystal": "CuAl (space group C2/m), C2/m (12)", "series": ["The residual resistivity of CuAl (space group C2/m) with Al on sites of Cu", "The residual resistivity of CuAl (space group C2/m) with defects, about 3 for each 100 of all the crystal's sites", "The residual resistivity of aluminides with Al on sites of the other element, about 3 for each 100 of all the crystal's sites"], "method": "The Kubo–Greenwood formula, summed by our own script on the levels and velocities of plane-wave PAW DFT in VASP 6.6.1, in r²SCAN, PBEsol and LDA, all on structures that PBEsol relaxed at 400 eV on 2×2×2 k-points. Each method has one self-consistent run on each cell, on 8 other inequivalent k-points, at 400 eV, with a Gaussian smearing of 0.1 eV and the PBE PAW datasets Al and Cu. The runs have no spin, and no moments were tried. A periodic cell conducts perfectly by itself, so each one's conductivity, as a mean over directions, was summed with an added scattering rate η of 0.1 to 0.5 eV (a Lorentzian's half width), and fitted to 1/(ρ + aη) + cη. The result is the cells' mean ρ, and the extrapolation is our own. The atoms are at rest, so it leaves out phonons, as well as grain boundaries, surfaces, spin–orbit coupling and localisation beyond the cell.", "structures found by": "Three supercells of different shapes each had 100 Al and 100 Cu sites. In each, 6 random Cu atoms were replaced by Al. Each cell was shaken and relaxed on the learned potential PET-MAD, and PBEsol then relaxed its atoms and its cell. The disorder is frozen in, and wasn't annealed. We didn't calculate whether the crystal would hold so much, or would hold it in this form, so a real film may instead have other defects, clusters or a second phase.", "our tests": "We compared about 680 of our results with about 3 defects for each 100 sites, in PBEsol, with the dilute limit by another method and program, which they needn't match exactly. In hosts with ample carriers, about 530 defects with no spin gave a median of 0.99 times that limit, with four fifths between 0.78 and 1.22 times, and all between 0.3 and 2.5. Another 70 weak scatterers, whose limit is under 5 µΩ·cm, gave 0.8 to 2.3 times, and 34 that were run with spin 0.2 to 1.9. In semimetals and other hosts with few carriers, 46 gave 0.1 to 3.3 times. That leaves out the cases that we call unresolved and ten whose guests lay in another place, and no larger amount was compared. The functionals share these errors, so their spread is no bound on them.", "lab check": "This method narrowly passed its lab check on crystals. r²SCAN (or PBEsol, for three with moments) was off by a factor of 1.32 on average, where our limit for passing is 1.35, against the measured residual resistivities of 21 crystals with 2 to 26% of vacancies or solutes. It gave 0.6 to 1.3 times the measured value, but 3.5 times for one nitride whose perfect crystal is unstable. It put in the right order all ten pairs that differ only in amount, and whose measured values differ by over 20%. None had interstitials or exchanged atoms, and none was of NiAl, TiN, Ru, Mo, Rh or Ir.", "doubts": ["The perfect crystal should give zero, but gives 1.0 µΩ·cm in r²SCAN, 1.1 µΩ·cm in PBEsol and 1.1 µΩ·cm in LDA, as the fit can take low transitions between a crystal's own bands for scattering. This value may be too high by about as much.", "Some of these results are doubtful; see the notes after them."], "the methods' range, as % of their mean": 8, "each element's rough share of the states at the Fermi level within the atoms' spheres, in r²SCAN, %": {"Al": 29, "Cu": 71}, "the first cell": {"vectors, Å": [[-1.848, 6.135, 11.357], [3.916, 12.19, -5.634], [-14.052, 2.022, -5.674]], "atoms, Å": [["Al", -7.92, 16.27, 2.86], ["Al", -10.09, 10.23, -8.78], ["Al", -4.02, 16.28, 3.03], ["Al", -9.54, 10.3, -5.61], ["Al", -4.52, 16.27, 0.04], ["Al", -4.01, 12.21, -2.81], ["Al", -7.97, 12.21, -3.11], ["Al", -0.06, 12.22, -2.55], ["Al", -7.3, 12.21, 0.06], ["Al", -0.68, 12.27, -5.49], ["Al", -9.75, 12.21, -1.19], ["Al", -7.95, 12.22, 2.86], ["Al", -11.97, 12.19, 2.51], ["Al", -3.98, 12.21, 3.08], ["Al", -9.42, 6.03, -5.37], ["Al", -4.5, 12.21, 0.04], ["Al", -1.96, 14.22, 2.83], ["Al", -5.94, 14.22, 2.62], ["Al", -12.05, 16.27, -2.58], ["Al", -3.54, 8.12, -5.67], ["Al", 1.44, 14.24, 0.07], ["Al", -4.04, 8.14, -2.82], ["Al", -7.97, 8.11, -2.88], ["Al", -0.07, 8.15, -2.58], ["Al", -7.43, 8.14, 0.01], ["Al", -2.55, 14.18, 5.82], ["Al", -8.0, 8.18, -5.63], ["Al", -7.92, 8.14, 2.84], ["Al", -11.93, 8.07, 2.57], ["Al", -3.98, 8.15, 3.08], ["Al", -11.31, 8.06, 5.78], ["Al", -4.52, 8.13, 0.05], ["Al", 1.92, 10.17, -2.78], ["Al", -2.02, 10.18, -3.02], ["Al", -8.11, 12.18, -8.25], ["Al", -1.46, 10.18, 0.0], ["Al", -10.5, 18.31, 0.06], ["Al", -1.96, 10.19, 2.84], ["Al", -5.93, 10.18, 2.62], ["Al", -12.09, 12.22, -2.64], ["Al", -5.4, 10.18, 5.66], ["Al", 1.46, 10.18, 0.04], ["Al", -4.02, 4.05, -2.83], ["Al", -8.01, 4.07, -3.04], ["Al", -1.97, 10.18, 8.6], ["Al", -7.45, 4.08, -0.01], ["Al", -2.5, 10.18, 5.65], ["Al", -10.01, 14.29, -2.84], ["Al", 0.05, 12.22, 2.63], ["Al", -6.04, 14.26, -2.58], ["Al", 0.61, 12.23, 5.65], ["Al", -6.6, 14.24, -5.6], ["Al", 0.0, 12.21, 8.51], ["Al", -2.02, 6.12, -3.05], ["Al", -9.93, 14.26, 2.96], ["Al", -1.55, 6.19, -0.01], ["Al", -10.59, 14.32, 0.11], ["Al", -10.23, 8.07, -6.95], ["Al", -7.93, 4.08, 2.83], ["Al", -8.0, 16.3, -3.03], ["Al", -3.98, 4.09, 3.07], ["Al", -7.43, 16.27, -0.02], ["Al", -4.53, 4.08, 0.03], ["Al", -1.96, 6.1, 2.85], ["Al", -5.93, 6.11, 2.62], ["Al", -12.05, 8.16, -2.57], ["Al", -5.37, 6.12, 5.64], ["Al", -12.63, 8.21, -5.56], ["Al", -5.89, 6.15, 8.48], ["Al", -5.92, 18.34, 2.64], ["Al", -1.92, 6.1, 8.74], ["Al", -3.53, 12.2, -5.67], ["Al", -2.48, 6.12, 5.7], ["Al", -10.0, 10.13, -2.83], ["Al", 0.05, 8.14, 2.62], ["Al", -6.05, 10.2, -2.59], ["Al", -13.44, 10.17, -0.02], ["Al", -6.48, 10.26, -5.63], ["Al", -14.04, 10.19, 2.83], ["Al", -3.88, 8.13, 8.29], ["Al", -9.9, 10.16, 3.03], ["Al", -1.55, 1.94, -0.03], ["Al", -10.6, 10.1, 0.15], ["Al", -12.06, 10.2, 4.41], ["Al", -1.95, 2.05, 2.84], ["Al", -2.01, 14.24, -3.03], ["Al", -12.06, 4.03, -2.57], ["Al", -1.45, 14.24, -0.01], ["Al", -12.63, 3.97, -5.57], ["Al", -10.09, 6.11, -2.73], ["Al", -13.97, 6.1, -2.93], ["Al", -6.06, 6.06, -2.59], ["Al", -13.44, 6.1, 0.01], ["Al", -8.35, 12.14, 5.72], ["Al", -0.02, 4.07, -0.01], ["Al", -10.04, 18.3, -2.78], ["Al", 0.07, 16.27, 2.57], ["Al", -9.95, 6.1, 3.09], ["Al", 0.72, 16.29, 5.78], ["Al", -10.54, 6.1, 0.08], ["Al", -1.72, 16.29, 4.52], ["Al", -6.12, 14.21, -8.44], ["Al", -10.09, 14.2, -8.71], ["Al", -6.05, 2.03, -2.61], ["Al", -9.51, 14.23, -5.69], ["Al", -8.44, 8.14, 5.7], ["Cu", -11.99, 16.3, 0.01], ["Cu", -9.82, 16.3, 1.4], ["Cu", -4.21, 10.15, -7.01], ["Cu", -11.83, 10.12, -6.98], ["Cu", -2.19, 16.27, 1.33], ["Cu", -8.04, 12.23, -5.67], ["Cu", -5.87, 12.23, -4.29], ["Cu", -2.15, 12.2, -1.32], ["Cu", 1.69, 12.17, -4.32], ["Cu", -11.96, 12.21, -0.05], ["Cu", -9.84, 12.21, 1.37], ["Cu", -6.07, 12.22, 4.34], ["Cu", -11.87, 6.08, -6.96], ["Cu", -2.2, 12.21, 1.32], ["Cu", -5.96, 14.25, 0.01], ["Cu", -3.84, 14.25, 1.38], ["Cu", -0.11, 14.3, 4.35], ["Cu", -7.73, 14.26, 4.41], ["Cu", -10.27, 16.28, -4.34], ["Cu", -5.94, 8.14, -4.28], ["Cu", -2.16, 8.16, -1.34], ["Cu", -9.81, 8.15, -1.23], ["Cu", -0.16, 14.26, 6.99], ["Cu", -12.01, 8.11, 0.02], ["Cu", -9.82, 8.12, 1.39], ["Cu", -6.07, 8.15, 4.33], ["Cu", -13.67, 8.18, 4.37], ["Cu", -2.2, 8.17, 1.34], ["Cu", -2.06, 10.16, -5.67], ["Cu", 0.05, 10.16, -4.28], ["Cu", -10.22, 12.2, -7.01], ["Cu", -3.8, 10.17, -1.28], ["Cu", -8.19, 18.28, 1.37], ["Cu", -5.97, 10.16, 0.01], ["Cu", -3.84, 10.18, 1.37], ["Cu", -0.08, 10.19, 4.33], ["Cu", -7.71, 10.16, 4.37], ["Cu", -10.25, 12.24, -4.31], ["Cu", -9.91, 10.15, 5.66], ["Cu", -7.76, 10.16, 7.07], ["Cu", -2.12, 4.06, -1.34], ["Cu", -9.79, 4.08, -1.28], ["Cu", -0.14, 10.19, 6.92], ["Cu", 0.0, 12.21, 0.04], ["Cu", -11.91, 14.24, -4.29], ["Cu", -8.15, 14.2, -1.34], ["Cu", -1.73, 12.23, 4.4], ["Cu", -4.26, 14.24, -4.33], ["Cu", -3.96, 12.19, 5.69], ["Cu", -1.81, 12.19, 7.02], ["Cu", -3.8, 6.09, -1.31], ["Cu", -8.16, 14.24, 1.26], ["Cu", -8.07, 16.26, -5.62], ["Cu", -9.82, 4.07, 1.36], ["Cu", -2.15, 16.27, -1.32], ["Cu", -9.78, 16.27, -1.26], ["Cu", -2.16, 4.07, 1.31], ["Cu", -5.98, 6.11, 0.01], ["Cu", -3.84, 6.11, 1.37], ["Cu", -0.09, 6.11, 4.35], ["Cu", -7.7, 6.11, 4.38], ["Cu", -10.21, 8.14, -4.34], ["Cu", -5.97, 18.28, 0.04], ["Cu", -7.76, 6.11, 7.03], ["Cu", -0.1, 18.25, 4.35], ["Cu", -5.84, 12.21, -6.97], ["Cu", -14.19, 8.15, 1.31], ["Cu", -0.01, 8.17, 0.02], ["Cu", -11.89, 10.19, -4.28], ["Cu", -8.15, 10.22, -1.32], ["Cu", -1.73, 8.15, 4.37], ["Cu", -4.25, 10.16, -4.33], ["Cu", -3.93, 8.15, 5.67], ["Cu", -1.81, 8.15, 7.0], ["Cu", -3.81, 2.02, -1.3], ["Cu", -8.17, 10.19, 1.28], ["Cu", -6.0, 2.07, 0.0], ["Cu", -3.83, 2.07, 1.38], ["Cu", -10.23, 16.26, -6.97], ["Cu", -3.78, 14.24, -1.28], ["Cu", -10.28, 4.02, -4.31], ["Cu", -11.94, 6.1, -4.3], ["Cu", -8.15, 6.1, -1.31], ["Cu", -1.74, 4.08, 4.4], ["Cu", -4.27, 6.09, -4.33], ["Cu", -3.92, 4.08, 5.65], ["Cu", -1.75, 4.09, 7.02], ["Cu", -8.14, 18.32, -1.31], ["Cu", -8.18, 6.11, 1.32], ["Cu", 2.07, 18.31, 5.71], ["Cu", -11.9, 1.99, -4.3], ["Cu", -4.22, 14.23, -6.98], ["Cu", 2.19, 12.21, -1.26], ["Cu", -6.12, 8.16, 6.98]]}, "notes_on_the_results": {"doubts": ["In r²SCAN, PBEsol and LDA a higher range of η moves the value by over 20%."]}, "run_times": ["relaxations with the learned potential PET-MAD, and not DFT, 4 runs (200 atoms): 27 to 33 s each on 4 vCPUs (AMD EPYC, Intel Xeon).", "PBEsol relaxation, in VASP, 4 runs (200 atoms): 1,139 to 2,186 s each on 32 vCPUs (AMD EPYC).", "r²SCAN single point with optical matrix elements, in VASP, 6 runs (200 atoms): 2,325 to 3,333 s each on 32 vCPUs (AMD EPYC, Intel Xeon).", "PBEsol single point with optical matrix elements, in VASP, 6 runs (200 atoms): 1,475 to 2,183 s each on 32 vCPUs (AMD EPYC, Intel Xeon).", "LDA single point with optical matrix elements, in VASP, 6 runs (200 atoms): 1,330 to 2,627 s each on 32 vCPUs (AMD EPYC)."]}